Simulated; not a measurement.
{"material": "amorphous Ge₃₄Sb₁₂Te₅₄", "nominal_atomic_percent": {"Ge": 34.0, "Sb": 12.0, "Te": 54.0}, "how_its_cells_were_made": "A learned potential (a NEP) cooled 6 melts of about 100 atoms (starting temperature 1200 K) at 2.1 to 6.3 K/ps, under 0.3 GPa, and another, PET-MAD, annealed them. VASP, in r²SCAN+rVV10 without spin, then relaxed each glass's atoms and volume at 0 K. The melts were cooled under a load, which was chosen to bring six trial glasses near their measured densities. So fast a quench leaves more disorder than a real glass has, and the composition may really crystallise or unmix.", "cell": "Number 4 of 6. One cell's values scatter about the glass's.", "atoms_in_the_cell": {"Ge": 34, "Sb": 12, "Te": 54}, "structure": {"method": "A learned potential's quench, last relaxed in r²SCAN+rVV10 by our DFT code.", "cubic_cell_side_angstrom": 14.666, "positions_angstrom": {"Ge": [[7.21, 5.46, 10.12], [0.29, 5.56, 9.67], [13.27, 9.75, 3.01], [1.74, 11.12, 7.93], [8.33, 8.81, 11.6], [8.01, 13.37, 4.12], [4.93, 13.55, 12.92], [4.25, 4.41, 4.82], [5.7, 10.73, 5.68], [10.53, 13.82, 11.19], [1.34, 1.04, 10.69], [8.6, 9.16, 7.98], [3.75, 7.18, 1.74], [3.73, 10.67, 0.49], [14.58, 10.48, 13.8], [4.92, 2.92, 11.57], [10.8, 11.25, 10.72], [12.48, 0.6, 10.81], [8.3, 5.69, 6.43], [2.66, 7.19, 12.77], [4.61, 9.36, 9.03], [5.1, 1.21, 9.65], [4.21, 4.73, 7.66], [12.76, 1.88, 2.01], [0.67, 3.06, 8.65], [13.12, 0.1, 8.5], [1.19, 11.82, 5.51], [8.17, 13.97, 14.26], [2.61, 3.65, 1.15], [0.87, 8.04, 9.47], [8.04, 8.98, 3.63], [0.65, 12.6, 2.2], [5.37, 7.09, 10.34], [0.45, 5.36, 1.73]], "Sb": [[11.99, 5.72, 4.31], [1.36, 0.9, 4.38], [10.9, 3.33, 13.34], [12.9, 8.9, 9.98], [7.81, 5.17, 1.46], [7.05, 14.0, 8.15], [11.55, 10.73, 4.87], [4.43, 0.15, 0.61], [8.79, 2.39, 4.31], [7.54, 11.39, 0.31], [13.92, 6.98, 6.22], [12.94, 7.77, 12.78]], "Te": [[0.27, 5.75, 12.41], [5.47, 12.47, 1.98], [2.42, 6.15, 3.73], [6.66, 5.53, 4.09], [10.33, 0.09, 4.18], [0.89, 13.99, 8.52], [11.86, 3.12, 10.67], [13.85, 13.3, 4.65], [1.1, 9.8, 3.77], [8.16, 11.79, 6.4], [13.59, 11.43, 11.39], [12.53, 6.09, 8.53], [4.55, 5.24, 0.23], [1.81, 12.39, 14.12], [10.2, 3.75, 2.08], [12.82, 7.39, 1.97], [10.2, 9.95, 13.09], [7.37, 3.75, 12.15], [3.65, 5.04, 10.53], [10.3, 3.83, 6.29], [3.91, 2.29, 3.2], [4.34, 11.95, 7.75], [7.64, 10.77, 10.02], [10.67, 14.51, 13.8], [6.48, 0.86, 5.9], [11.34, 12.95, 7.89], [14.07, 3.67, 3.64], [7.17, 14.34, 11.89], [5.23, 10.94, 12.88], [6.94, 3.88, 8.01], [13.31, 2.22, 7.04], [10.26, 8.2, 5.35], [3.34, 2.15, 7.75], [14.31, 0.06, 12.55], [1.24, 4.94, 6.66], [2.17, 9.42, 11.25], [2.53, 8.45, 7.4], [12.91, 11.58, 1.05], [9.49, 0.62, 9.01], [3.48, 13.95, 10.76], [5.05, 9.25, 2.51], [3.05, 2.28, 13.44], [7.03, 1.27, 0.92], [8.78, 7.81, 1.34], [9.35, 7.01, 9.81], [10.66, 6.19, 13.21], [0.62, 0.68, 1.62], [6.29, 7.66, 12.81], [1.79, 8.34, 0.41], [13.06, 10.6, 7.3], [6.21, 8.3, 6.98], [9.32, 11.25, 2.66], [13.45, 3.33, 14.5], [3.09, 13.33, 4.39]]}}, "density": {"method": "The volume that VASP's r²SCAN+rVV10 gave after the learned potential's quench.", "known_error": "It was about 4% under the measured density in 32 chalcogenide glasses and films.", "g_per_cm3": 5.7}, "thermal_conductivity": {"method": "Calculated by the harmonic theory of Allen and Feldman, in r²SCAN+rVV10 without spin, by our plane-wave PAW DFT code. That relaxed the cell's atoms again at its volume, to 0.003 eV/Å, and found its force constants by perturbation theory, at 300 eV and Γ. They were interpolated to 4×4×4 wavevectors. The long-ranged forces of the Born charges are left out in this cell, where the filled and empty levels at that k-point, which may be a defect's, lie within 0.5 eV, and the levels there are smeared by 0.05 eV. A mode's diffusivity sums its couplings to the others by the heat flux, and we gave that sum's delta function a Gaussian's standard deviation of 0.3 meV, which is four spacings of the lower half of the modes. The modes have Bose–Einstein statistics, and the structure is frozen at every temperature. Anharmonicity, the long free paths of sound waves, any electrons' heat and a film's interfaces are left out.", "known_error": "It usually reads low, and it failed its check on changes. For about 35 chalcogenide glasses and films at room temperature, it gave a median of about 0.75 of the measured value, and 0.6 to 1.15 for eight in ten. Most bulk selenides read about 0.7, as did Ge₂Sb₂Te₅, the best-measured film, while one laboratory's films and two Te-rich glasses mostly read high. It followed the changes among bulk Ge–Ga–Se glasses, but among like tellurides it did worse than assuming none. Other temperatures are unchecked, and many such glasses soften or crystallise below 600 K.", "at_300_k_w_per_m_k": 0.168, "along_x_y_and_z_at_300_k_w_per_m_k": [0.176, 0.176, 0.15], "by_temperature_w_per_m_k": {"100 K": 0.157, "150 K": 0.163, "200 K": 0.166, "250 K": 0.167, "300 K": 0.168, "400 K": 0.168, "500 K": 0.169, "600 K": 0.169}}, "notes_on_the_results": {"remarks": ["6 of the 6 melts showed Bragg peaks at first, and ended amorphous only when cooled again, faster."]}, "run_times": ["r²SCAN+rVV10 relaxation, perturbation theory and Allen–Feldman sums in our DFT code (100 atoms): 1,054 s on 16 vCPUs (AMD EPYC)."]}